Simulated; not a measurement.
{"formula": "CrN2Se2", "space_group": "C2/m", "property": "orbital make-up of the electronic states", "method": {"name": "r²SCAN+rVV10, with Löwdin's projections of the states", "program": "our DFT code", "known_error": "In our tests on 61 crystals, our DFT code and VASP agreed within 0.05 eV on a centre and 1 point on a share nine times in ten, but another choice of orbitals often changes a share by 10 to 60% of itself, and typically moves a centre by 0.1 eV, or by 0.3 for an early metal's d and 0.7 for a metal's p."}, "notes": ["Our DFT code projects the states on free atoms' orbitals, made orthogonal by Löwdin's method, and our own script averages over energy, so counts and shares are approximate.", "A shell's centre is the mean energy of the middle 80% of its filled states, over all its element's atoms, and its marks are the means around their 10% and 90% points. Its count includes its share of the bonds, so a formally empty shell has one too.", "What a shell has below the lowest energy that is counted, as in the 2s bands of N, O and F, is left out, so its count can be short.", "Energies are from the Fermi level, and states are counted down to −12 eV. A shell may have gaps between its marks, so its centre is a mean and needn't be a level. Weight in a distant band can pull a mark far out, and the centre too.", "Densities of states are of both spins, and are converged to about 5%, except beside narrow peaks and in dips. Those at the Fermi level are averaged over about 0.1 eV, so beside a steep edge they take in its tail.", "The rest of the states lies in shells that aren't named, such as most elements' outer s, or in no orbital, as between the atoms. Most metals' empty p shells aren't projected on, so their neighbours' counts and shares take in part of that weight.", "These states are calculated without spin–orbit coupling, which would split Se 4p.", "The remaining notes are on the crystal's structure and ground state.", "r²SCAN+rVV10 can give a metal moments that are too large, or that the real one lacks, and can choose the wrong order."], "caution": "The crystal's structure or ground state is in some doubt; see the notes after the results.", "structure": {"cell": {"a": 5.862, "b": 3.344, "c": 10.362, "beta": 96.45}, "sites": [["Cr", "2a", 0, 0, 0], ["N", "4i", 0.4489, 0, 0.4525], ["Se", "4i", 0.3011, 0, 0.8496]], "relaxed_in": "r²SCAN+rVV10", "starting_structure": "a calculated one from the Alexandria database"}, "values": {"filled_shells": {"Cr 3d": {"electrons_per_atom": 4.7, "centre_eV": -1.84, "lower_mark_eV": -3.9, "upper_mark_eV": -0.5}, "N 2p": {"electrons_per_atom": 3.0, "centre_eV": -6.37, "lower_mark_eV": -8.3, "upper_mark_eV": -5.1}, "Se 4p": {"electrons_per_atom": 4.3, "centre_eV": -2.52, "lower_mark_eV": -4.5, "upper_mark_eV": -0.7}}, "states_at_the_fermi_level_per_eV_per_atom": 0.082, "mean_states_per_eV_per_atom_in_ranges_from_the_fermi_level": {"−1.5 to 0 eV": 0.58, "−0.3 to 0 eV": 0.29, "0 to 0.3 eV": 0.2, "0 to 1.5 eV": 0.13}, "shares_at_the_fermi_level_percent": {"Se 4p": 63, "Cr 3d": 34, "the rest": 3}, "states_at_the_fermi_level_per_eV_per_atom_of_its_element": {"Cr 3d": 0.14, "N 2p": 0.0, "Se 4p": 0.13}}, "ground_state": {"method": "r²SCAN+rVV10", "program": "our DFT code", "energy_above_hull_meV_per_atom": 59, "magnetic_order": "antiferromagnetic"}, "notes_on_the_results": {"notes": ["Within 1.5 eV of the Fermi level the density of states, per eV and atom and averaged over about 0.1 eV, is highest (0.89) at −0.65 eV. It stays above half of that from −2.98 to −0.23 eV, which reaches beyond those 1.5 eV. Within 1.5 eV of the Fermi level it is lowest (0.001) at the upper end of that range.", "The remaining notes are on the crystal's structure and ground state.", "In its magnetic order, a distortion shifts atoms by up to 0.07 Å, which is averaged out in the structure that is given.", "The ground state's bands, in r²SCAN+rVV10, touch or overlap only slightly, and that functional can close a real gap."]}, "run_times": {"this_property": ["Our DFT code, r²SCAN+rVV10 single point with density of states (20 atoms, 75 k-points, 770-point k-mesh for the density of states, spin-polarised): 88 s on 16 vCPUs (AMD EPYC)."]}}